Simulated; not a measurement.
{"fragment": "O3", "formula": "O3", "face": "Ru(10-11)", "about": "Part of a network of reactions for the thermal atomic layer deposition of Ru on itself. The slab was cut from the crystal at rev-vdW-DF2's lattice (a = 2.711, c = 4.276 Å), and is 6.5 Å thick, with its lowest 50% of atoms held. In rev-vdW-DF2 its surface energy is 10% above that of the lowest face that was tried, (0001). In rev-vdW-DF2's tests of this slab with Cl, CO and an adatom, a finer k-mesh than the energies' moved an energy of adsorption by up to 0.02 eV (1.0%), a wider cell (where the site was the same) by 0.008 eV (0.4%), and more held layers by 0.09 eV (4.8%), where the percentages are of those energies' mean size.", "method": "Plane-wave PAW DFT. rev-vdW-DF2 made the structures and vibrations, from starts that learned potentials proposed, and r²SCAN+rVV10, optB88-vdW and RPBE are single points on those structures. optB88-vdW is close kin to rev-vdW-DF2, so their agreement shows little, and RPBE has no dispersion, so it binds large fragments too weakly. A star marks what is adsorbed. Each fragment is alone in its cell on a clean face, where a film that grows is crowded and rough. Energies are electronic, with no zero-point energy unless they say so. The slab is Ru56, with its lowest 28 atoms held, in a cell of 0.93 nm² by 22.5 Å, with a dipole correction. Its k-mesh is 2×2 shifted for structures and 3×3 for energies, which are extrapolated from a Gaussian smearing of 0.2 eV. Each energy had a search for lower electronic states. rev-vdW-DF2's also tested for a magnet, and the other methods have spin only where it found one. Free molecules and solids were relaxed in rev-vdW-DF2 too, in cells and meshes of their own, and each method has one cutoff for them and the slab. Atoms count as bonded within 1.22 times the sum of their covalent radii plus 0.1 Å, and hollows of different stacking aren't told apart. Wavenumbers are with the slab held still, so by the reduced mass the stretch of a bond to one of its atoms is too low, by up to about half where that atom is much the lighter.", "search": "The learned potential PET-MAD relaxed 112 starts, which were made by bringing the free molecule down onto the face, and as that could put its centre on the slab, 48 more that were docked. It then tried 64 changes to the lowest. Another learned potential relaxed 144 more starts. DFT relaxed 2 of the proposed structures.", "known_errors": ["Against 9 binding energies of H, O and small molecules on Ru, Rh and Ir, derived from measurements, the mean absolute error was 0.33 eV (29% of the mean size) in rev-vdW-DF2, 0.49 (43%) in r²SCAN+rVV10, 0.33 (29%) in optB88-vdW and 0.29 (25%) in RPBE. In rev-vdW-DF2, all of them were too strong. RPBE's error is mostly that of NH₃ and two alkanes, which it binds too weakly or not at all. In rev-vdW-DF2, 7 differences between them of over 0.2 eV (0.61 on average) were 25% off, and 100% had the right sign. So rev-vdW-DF2 missed our pass mark (0.2 eV and 25%, with differences under 50% off and 85% right in sign). Trends between faces are barely tested. No measured case had a halogen, a precursor or a large ligand, or was on Mo or a compound.", "A random 75 early fragments were searched again, about three times as hard and from another seed. In rev-vdW-DF2 that found a state over 0.1 eV lower (3% of a mean formation energy) in 6 of them, by at most 0.8 eV. The larger ones among them had had about 50 to 65 starts on PET-MAD, where later ones have 112."], "first_starts_that_became_something_else_on_PET-MAD": {"3 O*": 63, "O2* + O*": 48}, "outcome": "No minimum was found in which it stays whole. In rev-vdW-DF2 the lowest of its starts relaxed to 3 O*.", "run_times": ["a search for a fragment's poses with the learned potential PET-MAD (59 atoms): 743 s on 16 vCPUs (AMD EPYC).", "relaxations with a learned potential, and not DFT (59 atoms): 31 s on one shared H100.", "rev-vdW-DF2 relaxation of a slab, 3 runs (56 to 59 atoms): 27 to 226 s each on 16 vCPUs (AMD EPYC, Intel Xeon).", "rev-vdW-DF2 single point on a slab, with a search for lower electronic states, 2 runs (56 atoms): 19 to 218 s each on 16 vCPUs (AMD EPYC).", "r²SCAN+rVV10 single point on a slab, with a search for lower electronic states (56 atoms): 134 s on 16 vCPUs (AMD EPYC).", "optB88-vdW single point on a slab, with a search for lower electronic states (56 atoms): 45 s on 16 vCPUs (AMD EPYC).", "RPBE single point on a slab, with a search for lower electronic states (56 atoms): 65 s on 16 vCPUs (Intel Xeon)."]}